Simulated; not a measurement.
{"formula": "Ca2TaN3", "space_group": "Cmc2_1", "property": "surface energy and band edges", "of": {"face": "(1 0 0)", "termination": "Ca, with N at 0.25 Å beneath it as cut"}, "method": {"name": "r²SCAN on a slab, with HSE06 for the band edges that are marked so", "program": "dft", "known_error": "In our tests on ten faces, ionisation energies were on average 0.4 eV off in HSE06 and 0.8 in r²SCAN, and up to 1.1 and 1.7 too low (MgO), and seven faces' affinities 0.3 and 0.4 eV off on average, and up to 0.9 and 1.2; the surface energy is untested."}, "notes": ["The band edges are the crystal's own, and leave out the face's states in the gap.", "The cut breaks 11.7 Ca–N (2.39 Å) bonds per nm², for the two new faces together.", "The slab is bare and stoichiometric. A learned potential (PET-OMat) chose its cut and starting positions, from which r²SCAN relaxed it, with its middle held. A reconstruction may have been missed.", "The remaining notes are on the crystal's structure and ground state.", "The gap in r²SCAN is typically 20 to 30% too narrow, by our tests.", "With spin–orbit coupling a gap in r²SCAN is usually too narrow, so it needn't be nearer the real one than the gap without."], "structure": {"cell": {"a": 11.342, "b": 6.695, "c": 5.122}, "sites": [["Ca", "8b", 0.1648, 0.1637, 0], ["Ta", "4a", 0, 0.3408, 0.467], ["N", "4a", 0, 0.3747, 0.0877], ["N", "8b", 0.1428, 0.1914, 0.5249]], "relaxed_in": "r²SCAN", "starting_structure": "a calculated one from the Alexandria database", "slab": {"atoms": 36, "thickness_A": 17.0, "surface_cell": {"a": 5.12, "b": 6.7, "gamma": 90.0}}}, "values": {"surface_energy_J_per_m2": 0.91, "ionisation_energy_eV": 3.16, "electron_affinity_eV": -0.22, "ionisation_energy_hse06_eV": 3.58, "electron_affinity_hse06_eV": -0.45, "gap_at_face_eV": 2.24, "empty_surface_states_below_conduction_bottom_eV": 1.14, "tensile_surface_stress_averaged_over_directions_N_per_m": 1.5, "outer_atoms_move_out_from_slab_middle_A": {"Ca": -0.05}}, "ground_state": {"method": "r²SCAN", "program": "dft", "energy_above_hull_meV_per_atom": 0, "magnetic_order": "none"}, "notes_on_the_results": {"notes": ["The values leave out spin–orbit coupling, which takes the crystal's gap from 3.38 to 3.28 eV, and can move both band edges."]}, "run_times": {"this_property": ["The learned potential PET-OMat, first guess at the structure, which DFT may not use (12 atoms): 8 s on 4 vCPUs (Intel Xeon).", "The learned potential PET-OMat, screening and relaxations of candidate slabs, 4 runs (at most 128 atoms): from 55 s (1 face) to 7.5 min (13 faces) on 16 vCPUs, summing to 13 min.", "r²SCAN relaxation in a fixed cell, 6 runs (cell with vacuum): from 28 s (24 atoms, 12 k-points, 5 steps) to 2.4 min (48 atoms, 8 k-points, 5 steps) on 16 vCPUs, summing to 7.9 min.", "r²SCAN single point, 11 runs: from 8 s (12 atoms, 80 k-points) to 3.0 min (48 atoms, 8 k-points, cell with vacuum) on 4 vCPUs, summing to 8.8 min.", "r²SCAN single point, 5 runs: from 12 s (12 atoms, 1,053 k-points) to 89 s (36 atoms, 81 k-points, cell with vacuum) on 16 vCPUs, summing to 3.6 min.", "r²SCAN single point with band energies, 3 runs (cell with vacuum): from 67 s (36 atoms, 12 k-points, bands at 22 k-points) to 7.0 min (72 atoms, 8 k-points, bands at 18 k-points) on 16 vCPUs, summing to 9.3 min.", "r²SCAN single point with band energies, 2 runs (12 atoms, 36 k-points, bands at 1 k-point): 13 s each on 4 vCPUs (Intel Xeon).", "HSE06 single point with band energies (12 atoms, 36 k-points, bands at 4 k-points): 31 s on 16 vCPUs (AMD EPYC).", "HSE06 single point, 3 runs (6 k-points, cell with vacuum): from 90 s (24 atoms) to 6.4 min (48 atoms) on 16 vCPUs, summing to 11 min.", "Together these used 13 vCPU-hours.", "These runs were for 4 cuts of its faces together."]}}